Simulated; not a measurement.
{"formula": "RbLiPbBr4", "space_group": "P2_1/m", "property": "electric field gradients and quadrupole couplings", "method": {"name": "r²SCAN+rVV10", "program": "dft", "known_error": "In our tests on 74 crystals, 83 quadrupole couplings of various elements lay typically 10% from the measured ones, and within 25% four times in five, though small ones can be far off."}, "notes": ["The gradients are for atoms at rest. Vzz is the tensor's principal value of largest size. A coupling is the size of eQVzz/h, for the isotope's tabulated quadrupole moment Q (Stone, IAEA, INDC(NDS)-0833, 2021). A site's number counts its element's sites in the structure's order.", "Spin–orbit coupling is left out, which can move the gradients at and beside Pb. In our tests it moved some heavy elements' by next to nothing, and Bi's in Bi₂Se₃ by over half.", "We haven't compared a gradient at Pb with measurement, so the known error doesn't cover it.", "The remaining notes are on the crystal's structure and ground state.", "Without spin–orbit coupling, the gap in r²SCAN+rVV10 of a halide of Tl or Pb is typically about 10% too narrow.", "With spin–orbit coupling a gap in r²SCAN+rVV10 is usually too narrow, so it needn't be nearer the real one than the gap without."], "values": {"sites": {"Rb": {"Vzz_1e21_V_per_m2": -2.63, "asymmetry": 0.04, "isotope": "87Rb", "quadrupole_coupling_size_MHz": 8.5, "highest_NQR_line_MHz": 4.25}, "Li": {"Vzz_1e21_V_per_m2": -0.021, "asymmetry": 0.43, "isotope": "7Li", "quadrupole_coupling_size_MHz": 0.02, "highest_NQR_line_MHz": 0.011}, "Pb": {"Vzz_1e21_V_per_m2": 16.7, "asymmetry": 0.54}, "Br1": {"Vzz_1e21_V_per_m2": 9.27, "asymmetry": 0.53, "Vzz_axis": "at 80° to its shortest bond (to Li)", "isotope": "79Br", "quadrupole_coupling_size_MHz": 69.2, "highest_NQR_line_MHz": 36.2}, "Br2": {"Vzz_1e21_V_per_m2": 8.1, "asymmetry": 0.16, "Vzz_axis": "at 82° to its shortest bond (to Li)", "isotope": "79Br", "quadrupole_coupling_size_MHz": 60.5, "highest_NQR_line_MHz": 30.4}, "Br3": {"Vzz_1e21_V_per_m2": -9.25, "asymmetry": 0.17, "Vzz_axis": "towards a neighbouring Li", "isotope": "79Br", "quadrupole_coupling_size_MHz": 69.1, "highest_NQR_line_MHz": 34.7}}}, "structure": {"cell": {"a": 6.964, "b": 7.247, "c": 9.237, "beta": 109.35}, "sites": [["Rb", "2e", 0.251, 0.25, 0.4401], ["Li", "2e", 0.7218, 0.25, 0.8155], ["Pb", "2e", 0.2707, 0.25, 0.9448], ["Br", "2e", 0.9198, 0.25, 0.6415], ["Br", "2e", 0.9374, 0.25, 0.0836], ["Br", "4f", 0.4782, 0.5071, 0.7747]], "relaxed_in": "r²SCAN+rVV10", "starting_structure": "a calculated one from the Alexandria database"}, "ground_state": {"method": "r²SCAN+rVV10", "program": "dft", "energy_above_hull_meV_per_atom": 34, "magnetic_order": "none"}, "notes_on_the_results": {"notes": ["By Löwdin's projections, Br1's p orbital along the axis of Vzz holds 1.79 electrons, and the two across it 1.92 each on average; Br2's p orbital along the axis of Vzz holds 1.78 electrons, and the two across it 1.90 each on average; Br3's p orbital along the axis of Vzz holds 1.92 electrons, and the two across it 1.82 each on average. These counts move charge from anions to cations, so they compare only between sites with like neighbours, and to about 0.03 electron. In our tests an imbalance of under 0.2 electron followed the gradient poorly."]}, "run_times": {"this_property": ["r²SCAN+rVV10 single point with electric field gradients (14 atoms, 100 k-points): 11 s on 16 vCPUs (Intel Xeon).", "r²SCAN+rVV10 single point (14 atoms, 100 k-points): 12 s on 16 vCPUs (Intel Xeon).", "Together these used 6.1 vCPU-minutes."]}}